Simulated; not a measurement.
{"formula": "Ti4PdPt", "space_group": "P4/mmm", "property": "optical response and colour of a metal", "method": {"name": "r²SCAN", "program": "dft", "known_error": "In our tests on 21 metals, its reflectance near 633 nm missed the measured one by 4 percentage points in the median, but by 19 to 28 in copper, TiN and AuAl₂, and in an earlier test by 38 in VN."}, "notes": ["The spectrum is that of independent particles, without local fields or spin–orbit coupling. The free electrons' damping isn't calculated, but taken as 0.1 eV. The transitions between bands are smeared by 0.1 eV, and their lifetimes, which would smooth peaks and dips, are left out.", "A reflectance is a flat surface's at normal incidence, and the colour is that of its mirror reflection in daylight. They and ε are means over polarisations. The film is free-standing and has that mean ε, and the sunlight is AM1.5G. The sphere is far smaller than the wavelength, and a value for a range is a mean over photon energy.", "The lowest plasmon is taken as the first energy at which ε₁ rises through zero with an ε₂ under 2, or under 5 if that zero is sharp. The strongest peak of energy loss can lie far higher. Over 8 eV ε₁ often grazes zero, so the plasmon can be many eV wide, and another zero could have counted. Its energy hasn't been tested against measurement."], "values": {"unscreened_plasma_energy_of_free_electrons_eV": 4.74, "least_unscreened_plasma_energy_over_polarisations_eV": 3.63, "polarisation_of_plasmon_and_onset": "across c", "lowest_plasmon_eV": 11.47, "interband_onset_eV": null, "reflectance_percent": {"450 nm": 56, "550 nm": 62, "633 nm": 62, "650 nm": 61}, "permittivity_at_633_nm": {"ε1": -5.9, "ε2": 30}, "interband_ε2": {"0.5 eV": 35, "0.75 eV": 40, "1 eV": 41, "1.25 eV": 37, "1.5 eV": 34, "2 eV": 29, "3 eV": 12, "5 eV": 11}, "plasmonic_quality_−ε1/ε2_at_633_nm": 0.19, "colour_CIELAB": {"L*": 83, "a*": -1, "b*": 5, "C*": 5}, "sunlight_absorbed_by_an_opaque_piece_percent": 39, "daylight_through_a_10_nm_film_percent": 19, "width_of_hyperbolic_range_eV": 0.0, "absorption_of_a_small_sphere_in_water_um2_per_um3": {"400 to 700 nm": 15, "700 to 1350 nm": 4.1}, "mean_interband_ε2_from_800_to_2500_nm": 38}, "structure": {"cell": {"a": 3.123, "c": 9.778}, "sites": [["Ti", "2g", 0, 0, 0.3372], ["Ti", "2h", 0.5, 0.5, 0.1657], ["Pd", "1a", 0, 0, 0], ["Pt", "1d", 0.5, 0.5, 0.5]], "relaxed_in": "r²SCAN", "starting_structure": "a calculated one from the Alexandria database"}, "ground_state": {"method": "r²SCAN", "program": "dft", "energy_above_hull_meV_per_atom": 45, "magnetic_order": "none"}, "notes_on_the_results": {"notes": ["The free electrons' plasma energy is 4.74 eV (5.2 across c and 3.6 along c). The plasmon is given for light polarised across c, where the crystal conducts best. That polarisation's ε₁ first rises through zero at 0.75 eV, but with an ε₂ of 44 that is too damped to count as a plasmon. The lowest zero that is sharp, or has little loss, is the plasmon at 11.47 eV.", "Up to 8 eV, the mean ε₂ of the transitions between bands has local peaks of 44 at 0.9 eV and 15 at 4.2 eV. For light polarised across c, the ε₂ of the transitions between bands is already over 1 at 0.3 eV, the lowest energy that is looked at, so no onset is given. A clear window, in which it stays under 1 just above the plasmon, is looked for only where the plasmon lies under 5 eV.", "At 633 nm, by axis, ε is −11 + 35i across c and 5.2 + 20i along c. Depending on the polarisation, it reflects 68% across c and 51% along c, a contrast of 18 points by the unrounded values.", "Between 0.5 and 5 eV, a small sphere of it in water absorbs with its most prominent peak at 3.12 eV, where its cross-section for each volume is 31 μm² per μm³ and ε is −2.1 + 9.1i for the polarisation that absorbs most. By 5 eV that cross-section has risen further, to 48. The sphere's plasmon needs ε₁ near −3.5 and a small ε₂.", "From 1.40 eV to 3.29 eV, ε₁ is negative for one polarisation and positive for another, and that is the widest of several such stretches. But to count as hyperbolic it has to be larger in size than ε₂ in both, and no such range is 0.05 eV wide. Within that stretch it comes nearest at 1.93 eV, where ε is −9.8 + 37i across c and 5.1 + 20i along c."]}, "run_times": {"this_property": ["r²SCAN single point with independent-particle optics (6 atoms, 588 k-points, 147-point k-mesh for the optics, 104 bands, k·p interpolation between the k-points): 42 s on 4 vCPUs (AMD EPYC)."]}}